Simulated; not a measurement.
{"step": "CH3NHC* → CH3NC* + H*", "face": "Rh(111)", "about": "Part of a network of reactions for the thermal atomic layer deposition of Rh on itself. The slab was cut from the crystal at rev-vdW-DF2's lattice (a = 3.811 Å), and is 6.6 Å thick, with its lowest 50% of atoms held. In rev-vdW-DF2's tests of this slab with Cl, CO and an adatom, a finer k-mesh than the energies' moved an energy of adsorption by up to 0.01 eV (0.6%), a wider cell (where the site was the same) by 0.04 eV (2.1%), and more held layers by 0.06 eV (3.0%), where the percentages are of those energies' mean size. The clean slab has no moment in rev-vdW-DF2, but r²SCAN+rVV10 has a magnetic state that is 3 meV an atom lower, which isn't used.", "method": "Plane-wave PAW DFT in our DFT code. rev-vdW-DF2 made the structures and vibrations, from starts that learned potentials proposed, and r²SCAN+rVV10, optB88-vdW and RPBE are single points on those structures. optB88-vdW is close kin to rev-vdW-DF2, so their agreement shows little, and RPBE has no dispersion, so it binds large fragments too weakly. A star marks what is adsorbed. Each fragment is alone in its cell on a clean face, where a film that grows is crowded and rough. Energies are electronic, with no zero-point energy unless they say so. The slab is Rh64, with its lowest 32 atoms held, in a cell of 1.01 nm² by 25 Å, with a dipole correction. Its k-mesh is 2×2 shifted for structures and 3×3 shifted for energies, which are extrapolated from a Gaussian smearing of 0.2 eV. Each energy had a search for lower electronic states. rev-vdW-DF2's also tested for a magnet, and the other methods have spin only where it found one. Wavenumbers are with the slab held still, so by the reduced mass the stretch of a bond to one of its atoms is too low, by up to about half where that atom is much the lighter. Reactants and products are each at their lowest found, and apart, from runs that aren't among those timed here. Atoms count as bonded within 1.22 times the sum of their covalent radii plus 0.1 Å, and hollows of different stacking aren't told apart.", "search": "The learned potential PET-MAD began 18 scans and 40 guesses with the bonds half made, and refined the lowest, which it also tried at 24 other places. Another learned potential climbed from 32 copies of the lowest tops. DFT tried 2 of the lowest paths, and a lower one may exist. Moves between sites and conformers are taken to be faster than the step. One calculator jumped between all these structures, which is the likely cause of any warning on its trajectory's energy.", "known_errors": ["Against 15 barriers of small molecules on Ru, Rh, Ir and NiAl, derived from measurements (three are those of functionals that match molecular beams, one of them RPBE), the mean absolute error was 0.41 eV (46% of the mean size) in rev-vdW-DF2, 0.50 (55%) in r²SCAN+rVV10, 0.35 (39%) in optB88-vdW and 0.16 (18%) in RPBE. On average rev-vdW-DF2 put the 7 from the gas 0.56 eV (77%) too low, the 5 splittings on the surface 0.29 eV (31%) too low and the 3 recombinations 0.28 eV (22%) too high. In rev-vdW-DF2, 29 differences between them of over 0.2 eV (0.87 on average) were 58% off, and 86% had the right sign. So rev-vdW-DF2 missed our pass mark (0.2 eV and 25%, with differences under 50% off and 85% right in sign). RPBE met it. Trends between faces are barely tested. No measured case had a halogen, a precursor or a large ligand, or was on Mo or a silicide.", "A random 162 steps were searched again on PET-MAD alone, about three times as hard and from another seed. In rev-vdW-DF2 its top was over 0.1 eV lower (about 14% of a typical barrier) in 24, and that much higher in 11. Only 10 of the lower ones were converged saddles that lead to the products, and those were at most 0.5 eV lower.", "As a test of the program alone, VASP made r²SCAN+rVV10 single points on the same structures for 1099 steps of smaller fragments without spin. Its barriers differed from our DFT code's by a mean 0.004 eV (0.6% of their mean size), and by at most 0.03."], "outcome": "The top is a saddle that was converged on DFT's forces, with a negative curvature along its mode. DFT relaxations from its two sides gave the structures before and after it. Those could stop at 0.05 eV/Å, so either may be a shelf and no true minimum.", "top_above_the_reactants_eV": {"rev-vdW-DF2": 1.29, "r²SCAN+rVV10": 1.32, "optB88-vdW": 1.34, "RPBE": 1.45, "range": "0.16 eV, 12% of their mean size (0.05 eV without RPBE)"}, "reaction_energy_eV": {"rev-vdW-DF2": 0.33, "r²SCAN+rVV10": 0.31, "optB88-vdW": 0.33, "RPBE": 0.31, "range": "0.02 eV, 6% of their mean size (0.02 eV without RPBE)", "signs": "agree"}, "rates": {"about": "By transition-state theory, at kT/h over the highest in free energy of the top and the two sides, with no tunnelling, diffusion or count of equivalent paths. Where two fragments meet, a constant is per site, and is to be multiplied by both coverages. The adsorbate's atoms vibrate harmonically on a rigid slab, with imaginary modes and those under 50 cm⁻¹ raised to that, which understates the entropy of what is loosely bound.", "°C": [200, 300, 400], "forward": {"rev-vdW-DF2_zero_point_change_to_the_top_eV": -0.22, "rev-vdW-DF2_prefactor_over_the_top_at_300_°C_per_s": "2.2e+12", "log10_rate_constant_per_s": {"rev-vdW-DF2": [0.8, 2.9, 4.4], "r²SCAN+rVV10": [0.6, 2.7, 4.2], "optB88-vdW": [0.3, 2.5, 4.0], "RPBE": [-0.9, 1.5, 3.2], "range": [1.7, 1.4, 1.2], "range_without_RPBE": [0.5, 0.4, 0.4]}}, "backward": {"rev-vdW-DF2_zero_point_change_to_the_top_eV": -0.04, "rev-vdW-DF2_prefactor_over_the_top_at_300_°C_per_s": "7.8e+11", "log10_rate_constant_per_s": {"rev-vdW-DF2": [2.0, 3.7, 5.0], "r²SCAN+rVV10": [1.5, 3.4, 4.6], "optB88-vdW": [1.5, 3.4, 4.6], "RPBE": [0.1, 2.2, 3.7], "range": [1.9, 1.5, 1.3], "range_without_RPBE": [0.5, 0.3, 0.4]}}}, "in_rev-vdW-DF2": {"apart": {"CH3NHC*": "C to 3 Rh", "CH3NC*": "C to 3 Rh", "H*": "H to 3 Rh"}, "along_the_path": {"before": {"eV_against_the_top_on_the_structures_mesh": -1.29, "parting_N2–H3_Å": 1.02, "bonded": "C to 3 Rh"}, "top": {"eV_against_the_top_on_the_structures_mesh": 0.0, "parting_N2–H3_Å": 1.48, "bonded": "C to 3 Rh; N to 1 Rh; H to 1 Rh"}, "after": {"eV_against_the_top_on_the_structures_mesh": -0.89, "parting_N2–H3_Å": 3.23, "bonded": "C to 3 Rh; H to 3 Rh"}}, "at_the_top": {"bonds_to_the_slab_Å": {"C1–Rh(s)": [1.98, 1.98, 2.1], "N2–Rh(s)": [2.29], "H3–Rh(s)": [1.78]}, "own_bonds_Å": {"C1–N2": 1.32, "N2–C4": 1.46, "C4–H5": 1.1, "C4–H6": 1.1, "C4–H7": 1.1}, "bader_charge_e": -0.2, "bader_charges_e": {"C1": 0.25, "N2": -1.07, "H3": 0.17, "C4": 0.34, "H5": 0.04, "H6": 0.04, "H7": 0.04}, "work_function_eV": {"clean": 5.43, "with_it": 4.79}, "d_band_centre_of_the_bonded_atoms_when_clean_eV": -1.77, "largest_move_of_a_slab_atom_Å": 0.14, "wavenumbers_cm-1": "1238i 89 119 155 224 288 318 410 524 602 930 1019 1066 1106 1337 1413 1425 1435 2928 2997 3033", "structure_Å": "C1 0.00 0.00 1.26; N2 -0.98 -0.14 2.13; H3 -2.07 0.67 1.55; C4 -1.04 -1.03 3.28; H5 -0.58 -0.53 4.15; H6 -0.50 -1.97 3.08; H7 -2.09 -1.25 3.51; Rh(s) -1.42 -0.90 0.02; Rh(s) -0.01 1.55 0.04; Rh(s) 1.36 -0.88 0.13; Rh(s) -2.73 1.48 0.10"}}, "run_times": ["a search for a fragment's poses with the learned potential PET-MAD (71 atoms): 404 s on 16 vCPUs (Intel Xeon).", "a search for a step's saddles with the learned potential PET-MAD (71 atoms): 651 s on 16 vCPUs (AMD EPYC).", "rev-vdW-DF2 search for a saddle and its ends in our DFT code, with the learned potential PET-MAD choosing the steps (71 atoms): 1,145 s on 16 vCPUs (AMD EPYC).", "rev-vdW-DF2 relaxation of a slab in our DFT code (64 atoms): 27 s on 16 vCPUs (AMD EPYC).", "rev-vdW-DF2 single point on a slab in our DFT code, with a search for lower electronic states, 3 runs (64 to 71 atoms): 18 to 334 s each on 16 vCPUs (AMD EPYC).", "r²SCAN+rVV10 single point on a slab in our DFT code, with a search for lower electronic states, 2 runs (64 to 71 atoms): 101 to 507 s each on 16 vCPUs (AMD EPYC, Intel Xeon).", "optB88-vdW single point on a slab in our DFT code, with a search for lower electronic states, 2 runs (64 to 71 atoms): 40 to 118 s each on 16 vCPUs (AMD EPYC, Intel Xeon).", "RPBE single point on a slab in our DFT code, with a search for lower electronic states, 2 runs (64 to 71 atoms): 29 to 81 s each on 16 vCPUs (AMD EPYC, Intel Xeon).", "searches for saddles and their ends with a learned potential, and not DFT (71 atoms): 19 s on one shared H100.", "rev-vdW-DF2 force constants of an adsorbate by finite differences in our DFT code, 2 runs (71 atoms): 494 to 565 s each on 16 vCPUs (Intel Xeon)."]}